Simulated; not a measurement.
{"molecule": "SnH3(NHtBu)", "what": "The cross section and rate for the ionisation of (tert-butylamido)trihydridotin by electrons, with its polarisability, in the gas", "formula": "C4H13NSn", "ligands": {"NHtBu": "tert-butylamido"}, "about": "Each species is calculated as one molecule in vacuum, in its lowest form found. Molecules are chosen to fill series, and some have never been made.", "series": ["The ions of MH3(NHtBu), in the gas", "The ions of Sn(NHtBu)X3, in the gas", "The ions of SnH3X, in the gas"], "method": {"structure": "The lowest form found of the neutral, a singlet, from starts that the learned potential OrbMol-v2 proposed. It was relaxed in ωB97X-D3(BJ), in PySCF.", "cross_section": "The binary-encounter-Bethe (BEB) model of Kim and Rudd (Phys. Rev. A 50, 3954), a formula with no fitted constant, on the binding and kinetic energies of Hartree–Fock orbitals from PySCF 2.15.1. Those are in def2-TZVP. The level with the largest share (97%) of the orbital that ωB97X-D3(BJ)'s ion lacks is moved to ωB97M-V's vertical ionisation energy, as is any that lies above that, and the others keep Hartree–Fock's energies, which are often too deep. The rates depend strongly on those levels, so they're rougher than the peak. It's the total over all the ions that a collision gives, but leaves out excitation followed by autoionisation. Orbitals of like energies are listed together. Atoms beyond Ne have that basis uncontracted, and SBKJC core potentials, after Huo and Kim (Chem. Phys. Lett. 319, 576). Ionisation from those cores is left out.", "on_G₀W₀'s_levels": "The same sum, on ωB97X-D3(BJ)'s orbitals in that basis, with their binding energies from PySCF's G₀W₀ (density-fitted, by analytic continuation), and with no level moved. Each estimates a band of the photoelectron spectrum, without spin–orbit coupling, though beyond about 20 eV a real band often breaks up into satellites. Levels that DFT puts deeper than 40 eV only keep DFT's energies, and are marked so. A level's make-up is Löwdin's, in the free atoms' orbitals.", "dipole_and_polarisability": "ωB97M-V without its VV10 term, in PySCF, with all electrons in x2c-TZVPPall and diffuse functions. The polarisability is the electronic part alone, from the dipole in small static fields."}, "checks_against_measurements": ["On 13 measured peak cross sections of main-group molecules (etchants, CO2 and halides of Si, Ga, Ge and Sn), BEB on Hartree–Fock's levels is off by a mean of 1.54 Å² (20.6%), and it misses the limits that were set beforehand (20% in values, 50% in their differences, and 85% of those with the right sign). Its mean signed error is -9.8%, and its largest is 3.71 Å². Its differences between related molecules are 38% off, and 10 of the 11 that are clearly not zero have the right sign. On those 13, BEB on G₀W₀'s levels is off by 22.7%, and misses the limits too. On 7 more (alcohols, oxides of nitrogen and C2H2), which are too few to judge, the two are off by 12.5% and 20.6%, or 16.1% and 19.5% with a rough value for SiMe4.", "The rates, and the cross sections away from the peak, aren't checked.", "On 240 measured photoelectron bands up to 20 eV, of 50 small closed-shell molecules with no metal (matched in order), G₀W₀ is off by a mean of 0.24 eV (1.6%) and at most 1.0 eV, which passes the limit of 3% that was set beforehand. On 58 measured first bands of closed shells, many with heavy atoms, G₀W₀ is off by a mean of 0.15 eV (1.3%) and at most 0.5 eV, which passes the limit of 3% that was set beforehand. Radicals' aren't checked.", "On 16 measured polarisabilities (of hydrides, halides, three metallocenes and OsO4), ωB97M-V is off by a mean of 0.31 Å³ (3.6%), which passes the limit of 6% that was set beforehand, as do its trends. It had no case like this one, so this counts as unchecked."], "vertical_ionisation_energy_eV": {"ωB97M-V": 8.39, "PBE0-D3(BJ)": 8.19, "r²SCAN-D4": 8.12, "B2GP-PLYP-D3(BJ)": 8.37, "CCSD(T)": 8.46}, "Hartree–Fock_orbitals_[binding_eV,kinetic_eV,electrons]": [[9.7, 40.5, 2, "moved to the ionisation energy"], [11.9, 29.5, 2], [12.1, 15.2, 2], [12.3, 21.4, 2], [13.1, 32.4, 4], [13.9, 28.3, 2], [14.1, 32.3, 2], [14.9, 26.4, 4], [16.3, 25.5, 4], [17.2, 27.7, 2], [18.4, 17.4, 2], [20.4, 35.3, 2], [25.3, 34.6, 4], [27.6, 41.2, 2], [31.8, 42.3, 2], [305.5, 435.9, 8], [422.4, 601.9, 2]], "BEB_cross_section_Å²": {"10 eV": 0.283, "12 eV": 0.633, "15 eV": 2.34, "20 eV": 6.39, "30 eV": 12.3, "50 eV": 16.9, "70 eV": 17.8, "100 eV": 17.1, "200 eV": 13.4, "500 eV": 7.72, "1000 eV": 4.65}, "its_peak": {"eV": 71, "Å²": 17.8}, "BEB_rate_coefficient_for_Maxwellian_electrons_m³_per_s": {"kT = 2 eV": {"value": 4.7e-16, "with_the_methods'_highest_and_lowest_ionisation_energies": [4.5e-16, 5.3e-16]}, "kT = 3 eV": {"value": 3.6e-15, "with_the_methods'_highest_and_lowest_ionisation_energies": [3.5e-15, 3.8e-15]}, "kT = 5 eV": {"value": 2.3e-14, "with_the_methods'_highest_and_lowest_ionisation_energies": [2.3e-14, 2.4e-14]}, "kT = 10 eV": {"value": 1.2e-13, "with_the_methods'_highest_and_lowest_ionisation_energies": [1.2e-13, 1.2e-13]}}, "on_G₀W₀'s_levels": {"G₀W₀_levels_[binding_eV,kinetic_eV,electrons,make-up]": [[8.7, 42.1, 2, "73% N 2p"], [11.2, 33.9, 2, "39% C 2p, 24% H 1s"], [11.7, 17.3, 4, "54% H 1s, 29% Sn 5p"], [12.1, 33.9, 2, "62% C 2p, 27% H 1s"], [12.4, 30.8, 2, "43% C 2p, 30% H 1s"], [13.2, 28.9, 2, "56% C 2p, 42% H 1s"], [13.2, 33.4, 2, "44% C 2p, 35% H 1s"], [14.0, 27.0, 4, "53% C 2p, 34% H 1s"], [15.2, 26.4, 4, "60% C 2p, 27% H 1s"], [15.9, 28.6, 2, "53% C 2p, 24% H 1s"], [17.0, 18.9, 2, "34% H 1s, 32% Sn 5s"], [18.4, 33.6, 2, "27% H 1s, 21% C 2p"], [22.4, 35.3, 4, "47% C 2s, 32% H 1s"], [23.9, 42.1, 2, "32% C 2s, 24% N 2s"], [27.1, 42.6, 2, "36% C 2s, 32% N 2s"], [279.5, 435.5, 8, "99% C 1s", "DFT's"], [391.3, 601.4, 2, "100% N 1s", "DFT's"]], "BEB_cross_section_Å²": {"10 eV": 0.206, "12 eV": 0.671, "15 eV": 2.93, "20 eV": 7.61, "30 eV": 14.1, "50 eV": 18.9, "70 eV": 19.6, "100 eV": 18.8, "200 eV": 14.5, "500 eV": 8.34, "1000 eV": 5.01}, "its_peak": {"eV": 68, "Å²": 19.6}, "BEB_rate_coefficient_for_Maxwellian_electrons_m³_per_s": {"kT = 2 eV": 5e-16, "kT = 3 eV": 4.1e-15, "kT = 5 eV": 2.7e-14, "kT = 10 eV": 1.4e-13}, "agreement": "Its first level, at 8.68 eV, is 3% above ωB97M-V's vertical ionisation energy. Its peak is 10% above that on Hartree–Fock's levels, and its rate at kT = 3 eV is 15% above theirs."}, "in_ωB97M-V": {"dipole_moment_D": 0.78, "mean_polarisability_Å³": 14.9}, "atoms_in_ωB97X-D3(BJ)_Å": "Sn 0.000 0.000 0.000; H -1.108 -0.997 0.826; H 1.604 -0.520 0.299; H -0.287 -0.026 -1.679; C 1.779 2.788 1.554; C 0.616 2.950 0.562; C 1.154 2.944 -0.872; C -0.110 4.276 0.830; N -0.368 1.863 0.691; H 2.308 1.836 1.384; H 2.511 3.608 1.459; H 1.403 2.788 2.591; H 1.734 2.028 -1.082; H 1.829 3.797 -1.040; H 0.326 3.003 -1.595; H -0.934 4.412 0.113; H 0.578 5.132 0.749; H -0.539 4.282 1.846; H -0.764 1.852 1.623", "run_times": ["ωB97X-D3(BJ) relaxations of a neutral species, with its vibrations, and its single points in four functionals and with spin–orbit coupling, and its ions at that structure, its Hartree–Fock orbitals and its dipole in small fields, in PySCF (19 atoms): 740 s on 8 vCPUs (Intel Xeon).", "ωB97X-D3(BJ) single points of a neutral and its cation, with the neutral's Hartree–Fock orbitals and G0W0 levels, in PySCF (19 atoms): 98 s on 8 vCPUs (AMD EPYC)."]}